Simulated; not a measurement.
{"formula": "Ca12PtZn6", "space_group": "Im-3", "property": "electric field gradients and quadrupole couplings", "method": {"name": "r²SCAN", "program": "dft", "known_error": "In our tests on 74 crystals, 83 quadrupole couplings of various elements lay typically 10% from the measured ones, and within 25% four times in five, though small ones can be far off."}, "notes": ["The gradients are for atoms at rest. Vzz is the tensor's principal value of largest size. A coupling is the size of eQVzz/h, for the isotope's tabulated quadrupole moment Q (Stone, IAEA, INDC(NDS)-0833, 2021).", "Spin–orbit coupling is left out, which can move the gradients at and beside Pt. In our tests it moved some heavy elements' by next to nothing, and Bi's in Bi₂Se₃ by over half."], "caution": "Some of these results are doubtful; see the notes after them.", "values": {"sites": {"Ca": {"Vzz_1e21_V_per_m2": 1.41, "asymmetry": 0.4, "isotope": "43Ca", "quadrupole_coupling_size_MHz": 1.39, "highest_NQR_line_MHz": 0.293}, "Pt": {"Vzz_1e21_V_per_m2": 0.0}, "Zn": {"Vzz_1e21_V_per_m2": 3.4, "asymmetry": 0.85, "Vzz_axis": "along ⟨100⟩", "isotope": "67Zn", "quadrupole_coupling_size_MHz": 10.0, "highest_NQR_line_MHz": 2.72}}}, "structure": {"cell": {"a": 10.306}, "sites": [["Ca", "24g", 0, 0.1813, 0.2867], ["Pt", "2a", 0, 0, 0], ["Zn", "12e", 0.1228, 0, 0.5]], "relaxed_in": "r²SCAN", "starting_structure": "a calculated one from the Alexandria database"}, "ground_state": {"method": "r²SCAN", "program": "dft", "energy_above_hull_meV_per_atom": 104, "magnetic_order": "none"}, "notes_on_the_results": {"notes": ["At Ca, a coarser mesh of k-points may change the gradient by up to a quarter, or by 0.04 × 10²¹ V/m² where it is small.", "Where the asymmetry is near 1, Vzz's sign and axis say little."]}, "run_times": {"this_property": ["r²SCAN single point with electric field gradients, 2 runs (19 atoms): 6 s (6×6×6 k-mesh) and 14 s (7×7×7 k-mesh) on 16 vCPUs."]}}